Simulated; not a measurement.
{"formula": "C32H18F4", "space_group": "P-1", "property": "effective masses", "method": {"name": "r²SCAN+rVV10 without spin–orbit coupling or phonons, as the bare bands' conductivity masses, averaged over each edge's carriers at 300 K", "program": "The DFT code and BoltzTraP2 26.3.1", "known_error": "We have no test on crystals of molecules or on bands as narrow as its electrons', whose masses depend strongly on the functional, and whose real carriers often hop as small polarons."}, "notes": ["A carrier's mass is the harmonic mean over directions.", "The distance to the next band is the least at one k-point, among the states within 0.1 eV of the edge.", "A density-of-states mass gives the effective density of states at 300 K, and can lie under the conductivity mass where a band isn't parabolic.", "Values are capped at 50 mₑ. A heavier mass is only rough, and the interpolation's noise can make it far too light.", "Coordinates of k are in the reciprocal axes of the conventional cell.", "The remaining notes are on the crystal's structure and ground state.", "In a crystal of molecules, the gap in r²SCAN+rVV10 was typically 35 to 45% narrower than by G₀W₀ in our tests."], "values": {"electron_mass_mₑ": 7.9, "electron_masses_by_direction_mₑ": {"at 12° from a": 4.2, "at 18° from the normal to the ac plane": 7.7, "at 4° from the normal to the ab plane": "over 50"}, "electron_density_of_states_mass_mₑ": 6.0, "effective_density_of_conduction_states_at_300_K_per_cm3": 3.7e+20, "conduction_bottom_at": "zone-boundary point k = (−0.5, 0.5, 0.5)", "distance_to_the_next_conduction_band_eV": 0.46, "hole_mass_mₑ": 1.9, "hole_masses_by_direction_mₑ": {"at 7° from a": 0.73, "at 16° from the normal to the ac plane": 5.9, "at 2° from the normal to the ab plane": "over 50"}, "hole_density_of_states_mass_mₑ": 3.2, "effective_density_of_valence_states_at_300_K_per_cm3": 1.4e+20, "valence_top_at": "zone-boundary point k = (0, 0.5, 0)", "distance_to_the_next_valence_band_eV": 0.77}, "structure": {"cell": {"a": 5.742, "b": 9.026, "c": 10.723, "alpha": 104.22, "beta": 100.84, "gamma": 99.96}, "sites": [["C", "2i", 0.003, 0.3501, 0.1164], ["C", "2i", 0.0047, 0.2537, 0.4854], ["C", "2i", 0.0443, 0.5859, 0.3056], ["C", "2i", 0.0886, 0.2241, 0.0535], ["C", "2i", 0.1046, 0.6386, 0.4445], ["C", "2i", 0.1197, 0.347, 0.765], ["C", "2i", 0.1418, 0.4571, 0.2365], ["C", "2i", 0.1739, 0.1938, 0.5563], ["C", "2i", 0.2225, 0.2375, 0.6951], ["C", "2i", 0.3155, 0.203, 0.1086], ["C", "2i", 0.3299, 0.0902, 0.5121], ["C", "2i", 0.3533, 0.0219, 0.385], ["C", "2i", 0.3696, 0.4341, 0.2911], ["C", "2i", 0.4019, 0.1496, 0.7457], ["C", "2i", 0.4554, 0.3088, 0.2276], ["C", "2i", 0.4746, 0.0672, 0.6236], ["H", "2i", 0.0225, 0.8577, 0.039], ["H", "2i", 0.0381, 0.78, 0.6221], ["H", "2i", 0.1759, 0.6368, 0.9268], ["H", "2i", 0.1642, 0.3813, 0.8725], ["H", "2i", 0.2321, 0.5881, 0.4991], ["H", "2i", 0.243, 0.0383, 0.2978], ["H", "2i", 0.3835, 0.1055, 0.0592], ["H", "2i", 0.3665, 0.7062, 0.73], ["H", "2i", 0.4835, 0.5177, 0.3821], ["F", "2i", 0.294, 0.0404, 0.8014], ["F", "2i", 0.4045, 0.7567, 0.1553]], "relaxed_in": "r²SCAN+rVV10", "starting_structure": "a measured one from the Crystallography Open Database"}, "ground_state": {"method": "r²SCAN+rVV10", "program": "dft", "energy_above_hull_meV_per_atom": 193, "magnetic_order": "none"}, "notes_on_the_results": {"notes": ["Electrons, whose edge lies at the zone-boundary point k = (−0.5, 0.5, 0.5): 4.19 mₑ at 12° from a, 7.65 at 18° from the normal to the ac plane and 95 at 4° from the normal to the ab plane, with a harmonic mean of 7.90. Their density-of-states mass, with all bands and valleys, is 6.03 mₑ. At the edge's own wavevector, the next band lies 0.66 eV higher. Among the states within 0.1 eV of the edge, that vertical distance falls to about 0.46 eV.", "Holes, whose edge lies at the zone-boundary point k = (0, 0.5, 0): 0.73 mₑ at 7° from a, 5.94 at 16° from the normal to the ac plane and 62 at 2° from the normal to the ab plane, with a harmonic mean of 1.94. Their density-of-states mass, with all bands and valleys, is 3.16 mₑ. At the edge's own wavevector, the next band lies 1.08 eV lower. Among the states within 0.1 eV of the edge, that vertical distance falls to about 0.77 eV.", "The remaining notes are on the crystal's structure and ground state.", "Its volume ends 6% smaller than in the measured structure from which it began. The calculation leaves out thermal and zero-point expansion."]}, "run_times": {"this_property": ["r²SCAN+rVV10 single point with band energies, 5 runs (54 atoms, 24 k-points): from 21 s (bands at 290 k-points) to 31 s (bands at 320 k-points) on 16 vCPUs, summing to 2.1 min.", "BoltzTraP2, band interpolation and Boltzmann transport (54 atoms, 2 bands, 571 irreducible k-points): 6 s on 4 vCPUs (AMD EPYC).", "Together these used 35 vCPU-minutes."]}}